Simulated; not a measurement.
{"formula": "Pd8In2Bi", "space_group": "P4/mmm", "property": "plasma frequency and Fermi velocity", "method": {"name": "r²SCAN", "program": "The DFT code and BoltzTraP2 26.3.1", "known_error": "In our tests on 28 metals, its plasma frequencies missed the measured ones by 13% in the median and were mostly too high, most of all in the magnets Fe and FeSn, at 1.7 and 2.6 times the measured."}, "notes": ["BoltzTraP2 interpolated the bands from 693 irreducible k-points. The sums over the Fermi surface are at 300 K, without spin–orbit coupling. The plasma frequency is Drude's, unscreened. All electrons are taken to have one mean free path λ, which isn't calculated. Correlations that make electrons heavier are left out."], "structure": {"cell": {"a": 4.029, "c": 11.66}, "sites": [["Pd", "2e", 0, 0.5, 0.5], ["Pd", "2g", 0, 0, 0.3301], ["Pd", "4i", 0, 0.5, 0.1614], ["In", "2h", 0.5, 0.5, 0.3312], ["Bi", "1a", 0, 0, 0]], "relaxed_in": "r²SCAN", "starting_structure": "a calculated one, made by putting other elements into a structure from the Materials Project or the Crystallography Open Database and relaxing it with the learned potential PET-OMat"}, "values": {"plasma_frequency_eV": 4.18, "rms_fermi_velocity_1e5_m_per_s": 6.84, "resistivity_times_mean_free_path_1e-16_ohm_m2": 21.2, "lowest_plasma_frequency_eV": 4.17, "highest_plasma_frequency_eV": 4.18, "resistivity_times_mean_free_path_along_best_axis_1e-16_ohm_m2": 20.6, "resistivity_times_mean_free_path_along_worst_axis_1e-16_ohm_m2": 22.6}, "ground_state": {"method": "r²SCAN", "program": "dft", "energy_above_hull_meV_per_atom": 13, "magnetic_order": "none"}, "notes_on_the_results": {"notes": ["The plasma frequency is 4.18 eV in the ab plane and 4.17 along c, with a root mean square of 4.18. On their own k-mesh, these sums have 0.25 states per eV and atom at the Fermi level.", "The resistivity times λ is 20.6 × 10⁻¹⁶ Ω m² in the ab plane and 22.6 along c, with a harmonic mean of 21.2."]}, "run_times": {"this_property": ["r²SCAN single point with band energies (11 atoms, 256 k-points, bands at 50 k-points): 20 s on 4 vCPUs (AMD EPYC).", "r²SCAN single point with band energies, 6 runs (11 atoms, 256 k-points): from 12 s (bands at 115 k-points) to 30 s (bands at 320 k-points) on 16 vCPUs (AMD EPYC), summing to 2.1 min.", "BoltzTraP2, band interpolation and Boltzmann transport, 4 runs (11 atoms, 10 bands): from 7 s (50 irreducible k-points) to 12 s (693 irreducible k-points) on 4 vCPUs (AMD EPYC), summing to 35 s.", "Together these used 38 vCPU-minutes."]}}